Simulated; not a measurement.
{"kind": "a ferroelectric domain wall in a random alloy", "material": "Al₀.₅₀₀Sc₀.₅₀₀N", "phase": "wurtzite (P6₃mc), whose non-polar parent has flat hexagonal layers. That phase is assumed, and needn't be the stable one, nor switch in practice", "condition": "on its own relaxed lattice", "wall": "180° wall on (21-30), an IDB* with a kink every 2½ cells, whose step moves those kinks", "method": "Plane-wave PAW DFT at 0 K, with no applied field and no zero-point energy, in the DFT code, whose builds are named with the runs below. The main method is r²SCAN+rVV10, on whose forces the structures were relaxed. The periodic cell has 216 sites and two walls, and is 30 Å long. It holds one random arrangement (number 1), with the guests spread evenly over the planes, and its lattice is the single domain's, relaxed in the host's shape. The wall's energy is the mean of four walls, from two cells in which the domains have changed places, so that the alloy's local preference for either domain cancels. One wall was then put at four places, 1.1 Å apart, which climbing elastic bands join. The learned potential PET-MAD proposed starts and steps. It relaxed 6 shaken copies of each single domain, 11 of each place of the wall and several starting paths for each band, and DFT tried the lowest. A copy of a single domain in which a row had reversed wasn't counted, though in a rich alloy one can be lower. The values in r²SCAN, PBEsol, LDA and HSE06 are single points on the main method's structures, stretched as each one's lattice of the pure host is, which tend to agree better than separate relaxations would. In a rich alloy the pure host's stretch leaves the other methods under stress. The DFT code's energies are on a shifted 2×2×1 k-mesh, at a cutoff of 540 eV (510 in HSE06). Its search for lower electronic states was on for each of those points, which were closed shells, without spin. Each step reverses only two columns, so its barrier goes by the few cations in those, and no mean is given.", "numerical_checks": "One arrangement in a small cell is only a sample. Along one series of AlScN the wall's energy strayed from a smooth trend by up to about 20%. Barriers hold only for the cell that is named, since in AlN eight lone defects' effects on one changed by 100% of their mean size, on average, in a cell of twice the area.", "series": ["The 180° wall on (21-30), an IDB* with a kink every 2½ cells, whose step moves those kinks, in AlN alloyed with Sc, in arrangement 1, changing the share of its Al that is replaced", "The 180° wall on (21-30), an IDB* with a kink every 2½ cells, whose step moves those kinks, in AlN with about 50% of its Al replaced, in arrangement 1, changing the guests"], "lab_check": "No measured barrier or binding energy was found, nor any directly measured wall energy, so those are unchecked. The main method met five of six marks on walls' structure and gap, which were set beforehand. At GaN's (10-10) wall one domain's Ga layers lie 7.5 pm along c from the other's N layers, against a measured 8 ± 1 (7% less), and the wall expands by 4.7 pm, against 0 ± 4, which is the miss (1.7% of the planes' spacing; Labat et al., doi:10.1021/acsnano.5b03857). That plane is lower than (11-20), as is seen. The gap there is unchanged within 0.4%, where luminescence suggests a fall of 0.55% (arXiv:1607.04036). That met its mark only barely, so small changes of a gap shouldn't be trusted. In GaN with 31% Sc, the steps between facing columns are 2% larger for the metals, and 15% smaller for N, than those imaged in a film that its authors modelled at that share (arXiv:2312.08645).", "wall_energy_mJ_per_m2": {"r²SCAN+rVV10": 165, "r²SCAN": 161, "PBEsol": 155, "LDA": 162, "HSE06": 157}, "agreement": "The methods agree on the sign of the wall's energy, and span 6% of the largest value.", "frame": "The wall lies in the xy plane, with the domain A above it and B below, and a step moves it upwards, so that B grows. From the non-polar parent, A's cations are shifted against its anions towards +x, and B's towards −x, and at a 90° wall both towards +z as well. A row is a line of atoms along x.", "steps": [{"band": 1, "cations_in_the_rows_that_reverse": {"Al": 2, "Sc": 2}, "barrier_upwards_and_downwards_eV": {"r²SCAN+rVV10": [0.355, 0.088], "r²SCAN": [0.366, 0.095], "PBEsol": [0.322, 0.09], "LDA": [0.327, 0.094], "HSE06": [0.363, 0.096]}}, {"band": 2, "cations_in_the_rows_that_reverse": {"Al": 2, "Sc": 2}, "barrier_upwards_and_downwards_eV": {"r²SCAN+rVV10": [0.083, 0.484], "r²SCAN": [0.086, 0.496], "PBEsol": [0.072, 0.444], "LDA": [0.08, 0.448], "HSE06": [0.077, 0.501]}}, {"band": 3, "cations_in_the_rows_that_reverse": {"Al": 2, "Sc": 2}, "barrier_upwards_and_downwards_eV": {"r²SCAN+rVV10": [0.471, 0.435], "r²SCAN": [0.48, 0.441], "PBEsol": [0.404, 0.358], "LDA": [0.422, 0.378], "HSE06": [0.463, 0.423]}}], "in_r²SCAN+rVV10": {"lattice_Å": {"a": 3.376, "c": 4.856}, "shift_between_the_domains_as_a_share_of_the_pure_host's": 0.69, "wall's_area_in_the_cell_Å2": 86.7, "pure_host's_wall_energy_mJ_per_m2": 292, "bonds_and_charges": {"about": "An ion's neighbours are the counter-ions within 1.27 times the mean of its three shortest bonds.", "in_a_single_domain": {"Al": {"ions_by_number_of_neighbours": {"4": 54}, "shortest_mean_longest_bond_Å": [1.85, 1.925, 2.071], "least_and_most_Bader_charge": [2.47, 2.5]}, "N": {"least_and_most_Bader_charge": [-2.48, -1.79]}, "Sc": {"ions_by_number_of_neighbours": {"4": 37, "5": 17}, "shortest_mean_longest_bond_Å": [1.991, 2.12, 2.611], "least_and_most_Bader_charge": [1.86, 1.91]}}, "within_2.9_Å_of_the_walls": {"Al": {"ions_by_number_of_neighbours": {"4": 24}, "shortest_mean_longest_bond_Å": [1.843, 1.931, 2.037], "least_and_most_Bader_charge": [2.48, 2.5]}, "N": {"least_and_most_Bader_charge": [-2.47, -1.8]}, "Sc": {"ions_by_number_of_neighbours": {"4": 12, "5": 12}, "shortest_mean_longest_bond_Å": [2.003, 2.138, 2.644], "least_and_most_Bader_charge": [1.86, 1.9]}}}}, "gap_on_the_k-mesh,_which_misses_Γ,_in_a_single_domain_and_with_the_walls_eV": {"r²SCAN+rVV10": [3.62, 3.4], "HSE06": [4.48, 4.25]}, "structure_in_r²SCAN+rVV10": {"about": "The atoms within 2.9 Å of the plane where the domains were joined, in Å.", "cell": [[9.712, 0.0, 0.0], [0.0, 8.932, 0.0], [0.005, 3.217, 29.913]], "atoms": ["Al 1.982 4.414 -2.588", "N -0.009 4.366 -2.461", "Sc 7.138 4.496 -2.601", "N 5.088 4.628 -2.702", "Al -0.493 8.330 -1.810", "N 2.720 8.321 -1.837", "Sc 4.764 8.268 -1.837", "N 7.235 8.304 -1.849", "Sc 2.198 1.310 -1.611", "N -0.001 1.248 -1.531", "Al 6.916 1.331 -1.565", "N 4.959 1.371 -1.577", "Al -0.380 5.132 -0.735", "N 2.528 5.006 -0.906", "Sc 4.674 5.088 -0.718", "N 7.350 5.165 -0.621", "Sc 2.160 6.977 -0.459", "N -0.050 7.021 -0.446", "Al 6.962 6.994 -0.334", "N 4.952 7.040 -0.183", "Al 0.164 1.878 0.269", "N 2.188 1.877 0.340", "Sc 4.892 1.947 0.408", "N 7.040 2.054 0.225", "Sc 2.375 3.836 0.809", "N -0.200 3.753 0.626", "Al 7.516 3.821 0.712", "N 4.514 3.876 0.964", "Al 0.130 7.657 1.385", "N 2.050 7.572 1.484", "Al 5.125 7.589 1.603", "N 7.042 7.551 1.453", "Sc 2.526 0.579 1.876", "N -0.209 0.610 1.647", "Sc 7.375 0.617 1.757", "N 4.742 0.506 1.965", "Sc -0.007 4.440 2.653", "N 2.061 4.344 2.815", "Al 5.129 4.479 2.602", "N 7.091 4.517 2.465", "N -0.330 6.483 2.780", "Al 7.489 6.395 2.844"]}, "run_times": ["r²SCAN+rVV10 relaxation of the unit cell, with starts or steps proposed by the learned potential PET-MAD, and its Berry phases (4 atoms): 26 s on 8 vCPUs (AMD EPYC).", "r²SCAN+rVV10 relaxations and elastic bands of a clean wall in the DFT code, with starts or steps proposed by the learned potential PET-MAD (108 atoms): 710 s on 8 vCPUs (AMD EPYC).", "r²SCAN+rVV10 single points, with a search for lower electronic states (108 atoms): 142 s on 8 vCPUs (AMD EPYC).", "r²SCAN+rVV10 relaxations of the alloy's two single domains, in the DFT code, with starts or steps proposed by the learned potential PET-MAD (216 atoms): 806 s on 8 vCPUs (AMD EPYC).", "r²SCAN+rVV10 relaxations of the alloy with the wall at one place, in the DFT code, with starts or steps proposed by the learned potential PET-MAD, 5 runs (216 atoms): 281 to 367 s each on 8 vCPUs (AMD EPYC).", "r²SCAN+rVV10 elastic bands of one step of the wall, in the DFT code, with starts or steps proposed by the learned potential PET-MAD, 2 runs (216 atoms): 1,296 to 1,840 s each on 16 vCPUs (AMD EPYC).", "r²SCAN+rVV10 elastic bands of one step of the wall, in the DFT code, with starts or steps proposed by the learned potential PET-MAD (216 atoms): 1,210 s on 8 vCPUs (AMD EPYC).", "r²SCAN+rVV10 single points, with a search for lower electronic states (216 atoms): 1,359 s on 16 vCPUs (AMD EPYC).", "r²SCAN relaxation of the unit cell, with starts or steps proposed by the learned potential PET-MAD, and its Berry phases (4 atoms): 22 s on 8 vCPUs (AMD EPYC).", "r²SCAN single points, with a search for lower electronic states (216 atoms): 1,270 s on 16 vCPUs (AMD EPYC).", "PBEsol relaxation of the unit cell, with starts or steps proposed by the learned potential PET-MAD, and its Berry phases (4 atoms): 20 s on 8 vCPUs (AMD EPYC).", "PBEsol single points, with a search for lower electronic states (216 atoms): 304 s on 16 vCPUs (AMD EPYC).", "LDA relaxation of the unit cell, with starts or steps proposed by the learned potential PET-MAD, and its Berry phases (4 atoms): 17 s on 8 vCPUs (AMD EPYC).", "LDA single points, with a search for lower electronic states (216 atoms): 713 s on 16 vCPUs (Intel Xeon).", "HSE06 relaxation of the unit cell, with starts or steps proposed by the learned potential PET-MAD (4 atoms): 19 s on 8 vCPUs (AMD EPYC).", "HSE06 single points, with a search for lower electronic states (216 atoms): 174 s on one H200."]}